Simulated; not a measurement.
{"formula": "C34H44", "space_group": "P-1", "property": "Bader charges", "method": {"name": "r²SCAN+rVV10, with Bader's analysis of the density", "program": "our DFT code", "known_error": "In our tests on over 100 crystals, our DFT code's and VASP's mean charges of an element differed by 0.01 e in the median, and by about 0.3 e at most, in perchlorates, where our DFT code's match a calculation with all the electrons."}, "notes": ["Sites are numbered by element in the order of the structure's list, and are given only where an element's atoms differ by 0.05 e or more.", "A Bader charge is not an oxidation state: in a salt it's usually smaller, and in an alloy it also counts how the atoms share the space.", "Our own script averages the atoms' charges, and gives any maximum of the density on a bond between two like atoms of a non-metal or metalloid to those atoms."], "caution": "The crystal's structure or ground state is in some doubt; see the notes after the results.", "structure": {"cell": {"a": 5.26, "b": 8.427, "c": 14.897, "alpha": 101.89, "beta": 98.93, "gamma": 97.43}, "sites": [["C", "2i", 0.013, 0.4945, 0.3681], ["C", "2i", 0.0164, 0.0244, 0.6744], ["C", "2i", 0.0805, 0.0118, 0.1777], ["C", "2i", 0.0817, 0.0643, 0.7749], ["C", "2i", 0.1151, 0.058, 0.5236], ["C", "2i", 0.1838, 0.5654, 0.3075], ["C", "2i", 0.1729, 0.0958, 0.6215], ["C", "2i", 0.2152, 0.0932, 0.3731], ["C", "2i", 0.2212, 0.6288, 0.6901], ["C", "2i", 0.2274, 0.6566, 0.9345], ["C", "2i", 0.2738, 0.1299, 0.4702], ["C", "2i", 0.3072, 0.128, 0.2244], ["C", "2i", 0.3231, 0.1871, 0.8223], ["C", "2i", 0.3325, 0.6733, 0.0376], ["C", "2i", 0.3777, 0.1706, 0.3196], ["C", "2i", 0.3865, 0.7043, 0.6297], ["C", "2i", 0.4128, 0.2052, 0.9265], ["H", "2i", 0.037, 0.9844, 0.102], ["H", "2i", 0.0474, 0.5673, 0.9094], ["H", "2i", 0.0534, 0.4059, 0.5862], ["H", "2i", 0.0822, 0.6408, 0.2672], ["H", "2i", 0.1274, 0.4335, 0.4145], ["H", "2i", 0.1524, 0.7255, 0.7367], ["H", "2i", 0.1877, 0.7126, 0.0792], ["H", "2i", 0.1865, 0.7741, 0.9204], ["H", "2i", 0.24, 0.4668, 0.2584], ["H", "2i", 0.264, 0.2464, 0.9658], ["H", "2i", 0.2615, 0.7609, 0.5837], ["H", "2i", 0.3621, 0.6428, 0.3497], ["H", "2i", 0.2962, 0.3084, 0.8096], ["H", "2i", 0.3472, 0.1831, 0.656], ["H", "2i", 0.3393, 0.5669, 0.7348], ["H", "2i", 0.3637, 0.553, 0.0501], ["H", "2i", 0.3693, 0.6162, 0.8921], ["H", "2i", 0.4263, 0.1836, 0.1821], ["H", "2i", 0.4478, 0.2163, 0.5068], ["H", "2i", 0.4418, 0.085, 0.9403], ["H", "2i", 0.4501, 0.6051, 0.5825], ["H", "2i", 0.4849, 0.1543, 0.7879]], "relaxed_in": "r²SCAN+rVV10", "starting_structure": "a measured one from the Crystallography Open Database"}, "values": {"mean_charges_e": {"C": -0.01, "H": 0.01}, "charges_of_unlike_sites_e": {"C1": 0.04, "C2": -0.02, "C3": -0.06, "C4": -0.02, "C5": -0.02, "C6": -0.01, "C7": -0.04, "C8": -0.02, "C9": 0.03, "C10": -0.02, "C11": -0.05, "C12": -0.05, "C13": 0.02, "C14": 0.04, "C15": -0.01, "C16": 0.02, "C17": 0.03, "H1": 0.03, "H2": 0.01, "H3": -0.01, "H4": 0.0, "H5": -0.01, "H6": 0.01, "H7": 0.0, "H8": 0.0, "H9": 0.0, "H10": -0.01, "H11": 0.02, "H12": -0.02, "H13": 0.01, "H14": 0.05, "H15": -0.02, "H16": -0.01, "H17": -0.01, "H18": 0.04, "H19": 0.05, "H20": -0.01, "H21": 0.0, "H22": 0.03}, "mean_basin_volumes_Å3": {"C": 9.4, "H": 6.9}}, "ground_state": {"method": "r²SCAN+rVV10", "program": "our DFT code", "energy_above_hull_meV_per_atom": 78, "magnetic_order": "none"}, "notes_on_the_results": {"notes": ["The remaining notes are on the crystal's structure and ground state.", "Its volume ends 7% smaller than in the measured structure from which it began. The calculation leaves out thermal and zero-point expansion.", "In our tests on crystals of molecules, so narrow a gap in r²SCAN+rVV10 was typically 25 to 40% narrower than HSE06's, which may itself be too narrow."]}, "run_times": {"this_property": ["Our DFT code, r²SCAN+rVV10 single point with Bader charges (78 atoms, 80 k-points): 39 s on 16 vCPUs (AMD EPYC)."]}}